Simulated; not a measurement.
{"formula": "KEuBeF6", "space_group": "P2_1/m", "property": "relaxed structure and formation energy", "method": {"name": "r²SCAN", "program": "dft", "known_error": "On oxides and halides in our tests, it missed measured formation enthalpies by 0.07 eV per atom and volumes by 1% on average. Its competing phases and elements may have used any of our builds. Put on one zero, their energies agreed within 0.13 meV per atom in nine of ten, but about one magnetic run in fifty ended in another state."}, "notes": ["A learned potential took the relaxation's first steps, and DFT finished it. No distortion of lower symmetry was looked for, except any that an order of spins or orbitals brings, so the crystal may be unstable against one.", "The hull is built from a list of measured and predicted phases of these elements, in the same method. Most of those were relaxed by a learned potential and then loosely by DFT, which in a few left the potential's cell as it was.", "A label such as F1 counts that element's sites, in the structure's order.", "Our list of phases has no other structure of this formula, so none was compared.", "r²SCAN puts Eu's filled 4f levels too high, which narrows the gap of a compound of divalent Eu or closes it, and its volume can be 5% too small. It also binds trivalent Eu too weakly, by about 0.6 eV for each Eu atom beyond its usual error, in our test against measurement.", "Beside the open 4f shell of trivalent Ce, Eu or Yb, the gap in r²SCAN usually opens at the 4f levels, and was 4 to 8 times too narrow in our tests on five oxides.", "r²SCAN can choose the wrong magnetic order, or give one to a crystal that really has none."], "caution": "Some of these results are doubtful; see the notes after them.", "values": {"formation_energy_eV_per_atom": -3.665, "energy_above_hull_meV_per_atom": 0, "cohesive_energy_eV_per_atom": 5.01, "band_gap_eV": 1.02, "gap_is_direct": true, "least_direct_gap_eV": 1.02, "density_g_per_cm3": 4.26, "volume_Å3_per_atom": 13.61, "magnetic_order": "antiferromagnetic", "kind_of_order_is_decided_in_this_method": false, "net_moment_μB_per_formula_unit": 0.0, "dimensions_of_bonding": 3, "is_polar": false, "nearest_neighbours_Å": {"Be–F": 1.53, "Eu–F": 2.3, "K–F": 2.75}, "neighbours": {"K": "12 F at 2.75 to 3.13 Å [distorted KF₁₂ anticuboctahedron]", "Eu": "8 F at 2.30 to 2.43 Å", "Be": "4 F (1 at 1.53 and 3 at 1.55 Å) [BeF₄ tetrahedron]", "F1": "1 Be at 1.53 Å, 1 Eu at 2.32 Å and 1 K at 3.12 Å", "F2": "1 Be at 1.55 Å, 1 Eu at 2.43 Å and 3 K (2 at 3.02 and 1 at 3.13 Å)", "F3": "1 Be at 1.55 Å, 1 Eu at 2.30 Å and 2 K at 2.98 and 3.06 Å", "F4": "2 Eu at 2.31 and 2.32 Å (112° apart) and 2 K at 2.75 and 2.80 Å"}, "shortest_distances_of_other_pairs_Å": {"K–Be": 3.43, "Eu–Be": 3.67, "Eu–Eu": 3.82, "K–Eu": 3.97}, "lowest_mixture_of_other_formulas": [{"formula": "KBeF3", "space_group": "P2_12_12_1", "share_of_atoms": 0.556, "formation_energy_eV_per_atom": -3.383, "structure_is_from": "the Materials Project"}, {"formula": "EuF3", "space_group": "P6_3cm", "share_of_atoms": 0.444, "formation_energy_eV_per_atom": -3.995, "structure_is_by_analogy": true}], "energy_above_that_mixture_meV_per_atom": -10}, "structure": {"cell": {"a": 6.339, "b": 5.936, "c": 7.049, "beta": 112.49}, "sites": [["K", "2e", 0.0689, 0.25, 0.2083], ["Eu", "2e", 0.3855, 0.25, 0.8187], ["Be", "2e", 0.7652, 0.25, 0.533], ["F", "2e", 0.5434, 0.25, 0.5716], ["F", "2e", 0.977, 0.25, 0.7387], ["F", "4f", 0.225, 0.541, 0.5952], ["F", "4f", 0.3149, 0.5024, 0.038]], "relaxed_in": "r²SCAN", "before_relaxation": {"source": "a guess, made by putting other elements into another crystal's structure, and relaxing or resizing it with learned potentials", "space_group": "P2_1/m", "cell": {"a": 6.4, "b": 5.859, "c": 7.105, "beta": 112.72}, "sites": [["K", "2e", 0.0674, 0.25, 0.2018], ["Eu", "2e", 0.385, 0.25, 0.8167], ["Be", "2e", 0.7682, 0.25, 0.5383], ["F", "2e", 0.5492, 0.25, 0.578], ["F", "2e", 0.9799, 0.25, 0.743], ["F", "4f", 0.2234, 0.5377, 0.5898], ["F", "4f", 0.3163, 0.5029, 0.0374]]}}, "notes_on_the_results": {"notes": ["The lowest orders that were compared lie within 1 meV per magnetic atom of each other, so in this method the crystal would order only below about 10 K, if at all, unless other pairs of spins couple more strongly.", "Through its 8 F, Eu shares edges with 2 Eu, and corners with 4 Be. Through its 4 F, Be shares corners with 4 Eu. That count leaves out K.", "The formation energy is relative to bcc K, distorted bcc Eu (antiferromagnetic in r²SCAN), hcp Be and F₂ molecules.", "The EuF₃ in the mixture lies 3 meV per atom below a measured form, which is in space group Pnma (COD 1532444).", "The relaxed crystal is itself among the listed phases, one built by analogy with a form of KYBeF₆.", "Its Eu has a moment of about 6 μB, which marks it as trivalent, or nearly so. The real trivalent ion has no moment in its ground state, since its orbital moment, which is left out here, cancels its spin. r²SCAN also puts its one empty majority-spin 4f level at or just above the Fermi level, which closes any real gap or makes it far too narrow.", "The magnetic order is undecided, since the lowest states are too close to rank with confidence.", "The gap depends on the order: in r²SCAN and on the same k-points, another state, with a net moment of 6.0 μB per formula unit, has a gap that is 0.07 eV narrower.", "The band gap is direct, at the zone-boundary point k = (0.5, 0.5, 0). The conduction bands are as low at the zone-boundary point k = (0.5, 0.5, −0.5), to within 0.01 eV. Here k is in the reciprocal axes of the conventional cell."]}, "run_times": {"relaxation_and_ground_state": ["The learned potential PET-OMat, first guess at the structure, which DFT may not use (18 atoms): 15 s on 4 vCPUs (AMD EPYC).", "r²SCAN single point, 3 runs (18 atoms, spin-polarised): from 16 s (60 k-points, light settings) to 26 s (36 k-points) on 4 vCPUs (Intel Xeon), summing to 67 s.", "r²SCAN single point, 16 runs (spin-polarised): from 4 s (18 atoms, 64 k-points, light settings) to 37 s (18 atoms, 160 k-points) on 16 vCPUs, summing to 3.2 min.", "r²SCAN relaxation (18 atoms, 72 k-points, spin-polarised, 7 steps): 12 s on 16 vCPUs (AMD EPYC).", "r²SCAN single point with band energies, 2 runs (18 atoms, 160 k-points, spin-polarised): 22 s (bands at 114 k-points) and 52 s (bands at 46 k-points) on 16 vCPUs.", "Together these used 80 vCPU-minutes."]}}